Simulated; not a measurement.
{"formula": "AlF3", "space_group": "P4/nmm", "property": "doping limits", "method": {"name": "r²SCAN supercells of the charged native defects, at one k-point, corrected for their size, and set against HSE06's band edges", "program": "VASP 6.6.1, with our DFT code for the band edges and the permittivity, and pydefect 0.10.1 for the correction", "known_error": "Where two crystals' limits differed by 0.75 eV or more, the one with the lower value had reached the higher measured carrier density in 26 of 26 p-type pairs, mostly against three oxides, and 36 of 47 n-type ones, and in wide gaps the limits can be too hopeful by 0.7 eV or more."}, "notes": ["A limit is the Fermi level at which the first of these native defects costs nothing, and says nothing of whether a dopant dissolves or is shallow. The growth may be as rich in F as the element is at 0 K, and isn't limited by the hot gas.", "The remaining notes are on the crystal's structure and ground state.", "A real form can lie above another if it is made at high pressure or temperature. DFT can also misrank two forms, as r²SCAN puts rutile above anatase, and hcp Co above bcc.", "The gap of a halide in r²SCAN is typically 25 to 35% too narrow, by our tests."], "caution": "Some of these results are doubtful; see the notes after them.", "structure": {"origin_choice": 2, "cell": {"a": 10.2, "c": 7.188}, "sites": [["Al", "2c", 0.25, 0.25, 0.0907], ["Al", "2c", 0.25, 0.25, 0.5876], ["Al", "4d", 0, 0, 0], ["Al", "8i", 0.25, 0.5864, 0.6715], ["F", "2c", 0.25, 0.25, 0.3378], ["F", "2c", 0.25, 0.25, 0.8412], ["F", "4f", 0.75, 0.25, 0.2448], ["F", "8h", 0.1267, 0.8733, 0.5], ["F", "8i", 0.25, 0.0764, 0.5887], ["F", "8j", 0.1212, 0.1212, 0.0909], ["F", "16k", 0.0516, 0.6225, 0.1629]], "relaxed_in": "r²SCAN", "starting_structure": "a measured one from the Crystallography Open Database"}, "values": {"host_band_gap_eV": 10.03, "p_type_limit_above_valence_band_eV": 0.26, "n_type_limit_below_conduction_band_eV": null, "growth_for_these_limits": "the best for each doping", "are_only_lower_bounds": true}, "ground_state": {"method": "r²SCAN", "program": "our DFT code", "energy_above_hull_meV_per_atom": 23, "magnetic_order": "none"}, "notes_on_the_results": {"notes": ["The limits are from vacancies of Al and F; interstitial Al and F; the antisites F on Al and Al on F. Of the sites of Al and F, only three each were calculated. Net charges are in brackets, with any spin. With its electrons paired, each is taken at its usual charges, or, if it has none, at growing charges of both signs, up to one that is too great for it, and beyond 4 only as far as its ions' full charges lead. Unpaired electrons are tried where one of those states has a level for them. A listed state needn't be the defect's stable one anywhere in the gap, and at a high charge may include carriers that the host traps beside it. The supercell has 128 atoms, and its images lie 12.5 Å apart. There, at one mean-value k-point, away from Γ, VASP relaxed 86 defect structures with PBEsol, and then, with r²SCAN, each defect's best at each charge that it held. A relaxation stops, often at its first step in the second functional, once it is predicted to gain under 4 meV more in the first or 8 meV in the second, and that gain is counted. One that runs out of steps may have up to 50 meV left. The size correction (after Kumagai and Oba) uses a static permittivity of 4.4 to 4.8 by axis.", "Aligned by the mean electrostatic potential, HSE06's valence-band top lies 1.17 eV below r²SCAN's, and its conduction-band bottom 0.25 eV above r²SCAN's, whose gap is 8.61 eV with the supercell's settings. The chemical potentials are bounded by the crystal's competing phases, calculated in our DFT code with r²SCAN at 0 K. Any lower form of its own formula is ignored.", "p-type limit: 0.26 eV, counted from the valence-band top into the gap. With the Fermi level there, the F vacancy (+) costs nothing. This is in the growth that favours p-type doping most, with chemical potentials, counted from the elements at 0 K, of −15.39 eV for Al and 0.00 eV for F, in equilibrium with F₂.", "In that growth, with the Fermi level at the valence-band top, the formation energies, in the order in which the donors would pin it, are −0.26 eV for the F vacancy (+), 0.04 eV for interstitial F (+), 2.33 eV for interstitial Al (3+), 4.41 eV for Al on F (4+), 4.27 eV for F on Al (2+), 8.72 eV for Al on F (3+, spin 1/2), 3.27 eV for F on Al (+, spin 3/2), 8.12 eV for interstitial Al (2+, spin 1/2), 12.50 eV for Al on F (2+) and 19.00 eV for Al on F (+, spin 1/2). Where a defect costs more at a greater charge, by these energies it never takes that charge with the Fermi level in the gap. Around the F vacancy (+), its 2 nearest Al (at first 1.86 Å away) move about 0.35 Å outwards.", "n-type limit: not settled, since a calculation gave no energy for the F vacancy (−), which might pin first. The structures that did settle put it at −0.17 eV or more, counted from the conduction-band bottom into the gap. Only with the Fermi level at that value would the Al vacancy (3−) cost nothing. This is with chemical potentials, counted from the elements at 0 K, of 0.00 eV for Al and −5.13 eV for F, in equilibrium with elemental Al.", "In that growth, with the Fermi level at the conduction-band bottom, the formation energies, in the order in which the acceptors would pin it, are 0.50 eV for the Al vacancy (3−), 0.20 eV for interstitial F (−), 2.76 eV for F on Al (4−), 5.27 eV for Al on F (4−), 3.99 eV for Al on F (3−, spin 1/2), 3.35 eV for Al on F (2−), 6.76 eV for F on Al (3−, spin 1/2), 5.47 eV for the Al vacancy (2−, spin 1/2), 3.67 eV for Al on F (−, spin 1/2), 10.62 eV for F on Al (2−) and 16.56 eV for F on Al (−, spin 1/2). Where a defect costs more at a greater charge, by these energies it never takes that charge with the Fermi level in the gap. Around the Al vacancy (3−), its 6 nearest F (at first 1.78 to 1.86 Å away) move by up to 0.5 Å outwards.", "HSE06 often falls short in a gap this wide. DD-RSH-CAM, a hybrid whose exact exchange follows the crystal's screening in r²SCAN, puts the band edges 15.3 eV apart, by our DFT code and without spin–orbit coupling. With its edges in place of HSE06's, the same defects would give a p-type limit of 4.13 eV. That can't be trusted across so large a difference, but the limits from HSE06 are probably too hopeful.", "F on Al (4+) and F on Al (3+) are left out, since each doesn't hold that charge here, and takes electrons from the valence band or from distant atoms. Whether a defect holds a charge was tested only in PBEsol or r²SCAN, so a state that is left out might be held with the Fermi level between r²SCAN's band edge and HSE06's. The p-type limit lies beyond r²SCAN's own band edge, so such a state could pin the Fermi level sooner. One of the runs for each of F on Al (2+), F on Al (4+) and F on Al (4−) gave no usable energy, so a cheaper form may have been missed.", "A self-trapped hole in the perfect crystal, which isn't counted here, costs nothing with the Fermi level 1.93 eV above the valence-band top, so by this method it pins the Fermi level there first.", "The remaining notes are on the crystal's structure and ground state.", "The crystal lies 23 meV per atom above another structure of this formula, a measured one (COD 1000467) in space group R-3c."]}, "run_times": {"this_property": ["Our DFT code, r²SCAN single point (64 atoms, 16 k-points): 34 s on 4 vCPUs (AMD EPYC).", "Our DFT code, HSE06 single point (64 atoms, 8 k-points): 1.8 min on 32 vCPUs (AMD EPYC).", "Our DFT code, r²SCAN single point with band energies (64 atoms, 36 k-points, bands at 4 k-points): 17 s on 16 vCPUs (AMD EPYC).", "Our DFT code, r²SCAN DFPT Γ-point phonons, permittivity and Born charges with their ground state (64 atoms, 16 k-points, further k-points of its own for the field's response): 3.8 min on 16 vCPUs (AMD EPYC).", "pydefect, finite-size charge corrections, 103 runs: 2 to 3 s each on 4 vCPUs (AMD EPYC), summing to 4.1 min.", "Our DFT code, r²SCAN DFPT permittivity and Born charges with their ground state (64 atoms, 16 k-points, further k-points of its own for the field's response): 49 s on 4 vCPUs (AMD EPYC 9R45).", "Our DFT code, RPA@r²SCAN dielectric matrix at one q-point with its ground state (64 atoms, 2 k-points, 3,120 empty bands, 100 eV screening cutoff): 7.5 min on 16 vCPUs (AMD EPYC).", "Our DFT code, DD-RSH-CAM single point (64 atoms, 8 k-points): 2.7 min on 32 vCPUs (AMD EPYC).", "Its runs, timed or not, include those on the perfect crystal, and any on an element, but not those behind its hull of competing phases."]}}